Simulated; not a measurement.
{"formula": "Sr2GdWO6", "space_group": "C2/m", "property": "refractive index and optical absorption", "method": {"name": "r²SCAN+U by independent particles, moved to HSE06's gap, without excitons, local fields, phonons or spin–orbit coupling", "program": "dft", "known_error": "We have no test on magnets, and in our tests on 54 other crystals with direct gaps over 1.2 eV, it missed the refractive index measured below the gap by 3% on average."}, "notes": ["In a magnet one shift for all transitions is crude, and those within an ion's own shell, which colour many such crystals, are missing. If p, d or f levels of W form a band edge, spin–orbit coupling mixes them, which can brighten a weak or forbidden transition, though not one that parity forbids, and can shrink the spread between polarisations. r²SCAN+U misplaces the f levels of Gd, so the transitions from or to them are unreliable.", "Spin–orbit coupling, which is left out, may change the gap and this spectrum.", "The onsets share the error of HSE06's gap. In our one test on a magnet of a 4d or 5d metal HSE06's gap was about 2 eV wider than the measured one, and in 44 magnetic insulators of 3d metals it missed by 0.7 eV on average.", "The remaining notes are on the crystal's structure and ground state.", "The gap in r²SCAN+U may be too narrow, but a U on Mo or W can also open a gap in a crystal that is really a metal.", "The magnetic orders were compared without spin–orbit coupling, which is strong on W, and can change which is lowest.", "r²SCAN+U can choose the wrong magnetic order, or give one to a crystal that really has none."], "caution": "Some of these results are doubtful; see the notes after them.", "structure": {"cell": {"a": 10.021, "b": 5.911, "c": 5.926, "beta": 125.43}, "sites": [["Sr", "4i", 0.2471, 0, 0.7288], ["Gd", "2a", 0, 0, 0], ["W", "2d", 0, 0.5, 0.5], ["O", "4i", 0.275, 0, 0.1829], ["O", "8j", 0.0527, 0.2619, 0.3187]], "relaxed_in": "r²SCAN+U (U = 3 eV on W)", "starting_structure": "a calculated one from the Alexandria database"}, "values": {"refractive_index_at_long_wavelengths": 2.14, "electronic_permittivity": 4.58, "refractive_index_at_589_nm": 2.23, "refractive_index_at_589_nm_by_polarisation": {"at 9° from a": 2.19, "at 17° from b": 2.24, "at 32° from c": 2.27}, "birefringence_at_long_wavelengths": 0.044, "birefringence_at_589_nm": 0.081, "abbe_number": null, "onset_of_direct_absorption_at_1_per_μm_eV": 2.63, "onset_above_band_gap_eV": 1.44, "onset_of_direct_absorption_at_10_per_μm_eV": 3.99, "direct_absorption_at_589_nm_per_μm": 0.33, "efficiency_of_an_ideal_solar_cell_0.5_μm_thick_by_direct_absorption_percent": 9.2}, "ground_state": {"method": "r²SCAN+U", "program": "dft", "energy_above_hull_meV_per_atom": 32, "magnetic_order": "antiferromagnetic"}, "notes_on_the_results": {"notes": ["Every transition is moved down by 0.09 eV, which makes the least direct gap 1.31 eV, as in HSE06. The band gap in HSE06 is 1.18 eV, and without phonons nothing is absorbed between the two.", "The transition across r²SCAN+U's least direct gap is forbidden or nearly so: its Kane energy 2|p|²/m is under 0.01 eV. No transition at that point up to 3.0 eV higher has a mean Kane energy of 1 eV.", "Direct absorption that is under 1 per μm, but can still matter in a thick piece, begins at the least direct gap of 1.31 eV.", "Some polarisation reaches 1 per μm at 2.41 eV, and at 3.51 eV all of them do, a spread of 1.10 eV. The first polarisation lies at 5° from c and the last at 20° from a, 45° apart. In between, the strongest absorption falls back to 0.66 per μm, at 2.60 eV.", "Up to 8 eV, the mean ε₂, smoothed by 0.1 eV, has peaks of 0.95 at 2.8 eV and 3.9 at 5.2 eV.", "Light of 589 nm lies above the direct gap, so the index there is the real part of a complex one, which we haven't tested and which can change fast with the wavelength. The mean index rises by 0.1161 from 656 to 486 nm, for an Abbe number of 10.6, which doesn't count, since the crystal absorbs at or near those wavelengths.", "Sunlight (AM1.5G) offers 40.9 mA/cm² above the band gap of 1.18 eV, of which a film 500 nm thick on a mirror, with no reflection at its front, absorbs 11.7 by direct transitions. With only the radiative loss of a perfect absorber with that gap, a film's efficiency would be 9.2%.", "HSE06 can hold up moments and open a false gap in a compound of a 4d or 5d metal that is really a metal, as many ruthenates and molybdates are.", "The remaining notes are on the crystal's structure and ground state.", "The lowest calculated mixture of competing phases rests on the fitted energy of W, with which that metal's compounds are usually off by 0.1 eV for each of its atoms, and seldom by over 0.3. Alloys and other metal-rich compounds of W are left out in r²SCAN+U, and one of them might lower the mixture."]}, "run_times": {"this_property": ["HSE06 single point with band energies, 2 runs (20 atoms, 24 k-points, bands at 5 k-points, spin-polarised): 58 s to 2.0 min each on 16 vCPUs.", "PBEsol+U single point, 2 runs (20 atoms, 8 k-points, spin-polarised): 18 to 20 s each on 4 vCPUs (Intel Xeon).", "PBEsol+U search for the lowest filling of the orbitals (20 atoms, 8 k-points, spin-polarised, light settings): 2.4 min on 4 vCPUs (Intel Xeon).", "r²SCAN+U single point with independent-particle optics (20 atoms, 150 k-points, 203 bands, k·p interpolation between the k-points, spin-polarised): 1.9 min on 16 vCPUs (Intel Xeon).", "r²SCAN+U single point with independent-particle optics (20 atoms, 150 k-points, 1 k-point for the optics, 81 empty bands, spin-polarised): 86 s on 16 vCPUs (AMD EPYC).", "Together these used 1.9 vCPU-hours."]}}